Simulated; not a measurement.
{"step": "Cu(acac)2* → Cu(acac)* + acac*", "covered_by": "C2H5*, 5 in the cell, or 2.7 a nm²", "abbreviations": {"acac": "acetylacetonate, C5H7O2"}, "face": "θ-CuAl₂(001)", "about": "Part of a network of reactions for the thermal atomic layer deposition of CuAl2 on itself. The slab was cut from the crystal at rev-vdW-DF2's lattice (a = 6.044, c = 4.870 Å), and is 7.1 Å thick, with its lowest 55% of atoms held and Al outermost. In rev-vdW-DF2 it had the lowest surface energy of 29 endings of 9 low-index faces that aren't polar, each in its smallest cell, at chemical potentials midway between those of the film's equilibria with its two neighbouring solids. In rev-vdW-DF2's tests of this slab with Cl, CO and an adatom, a finer k-mesh than the energies' moved an energy of adsorption by up to 0.07 eV (5.8%), a wider cell (where the site was the same) by 0.02 eV (1.8%), and more held layers by 0.10 eV (8.0%), where the percentages are of those energies' mean size. The film is taken to be this form of the crystal, though it may grow in another, or be amorphous.", "method": "Plane-wave PAW DFT in our DFT code. rev-vdW-DF2 made the structures and vibrations, from starts that learned potentials proposed, and r²SCAN+rVV10, optB88-vdW and RPBE are single points on those structures. optB88-vdW is close kin to rev-vdW-DF2, so their agreement shows little. RPBE has no dispersion, so it binds large fragments too weakly, to the slab and to each other. A star marks what is adsorbed. Energies are electronic, with no zero-point energy unless they say so. PET-MAD ran with D3 dispersion. The slab is Al80Cu30, with its lowest 60 atoms held, in a cell of 1.83 nm² by 25 Å, with a dipole correction. Its k-mesh is 2×2 shifted for structures and 3×3 for energies, which are extrapolated from a Gaussian smearing of 0.2 eV. Each energy had a search for lower electronic states. rev-vdW-DF2's also tested for a magnet, and the other methods have spin only where it found one. In a bond or a structure the slab's atoms are marked (s) and the layer's (l), and z is from the slab's highest atom under the layer alone. Atoms count as bonded within 1.22 times the sum of their covalent radii plus 0.1 Å, and hollows of different stacking aren't told apart. Wavenumbers are with the slab held still, so by the reduced mass the stretch of a bond to one of its atoms is too low, by up to about half where that atom is much the lighter. The layer is held still too, so the stretch of a heavy atom's bond to one of its light atoms can be several times too low. The layer's copies are spectators, and whatever the equation names is added to them. Every structure has that same count, which stay whole on the slab but are arranged anew, and its energy is taken against the layer alone, as its own search arranged it, which needn't be the lowest way. What is added can squeeze the spectators into the rest of a small cell, which can cost more than on a wide face at this coverage. Only a metal atom that is added, bare or in a complex, may bond to spectators, and not if one of its ligands is their like. Any other bond to one counts as another species, and so as another step. Whether such a layer would form, or last at a process's temperature, isn't tested here. Each reactant and product is at its lowest found, in a cell of its own with the whole layer. But Cu(acac)2* was sought by landing the free molecule, so a lower form may lie behind a barrier. A path may pass through such a form, and the values still count from the given one.", "the_layer_alone_in_rev-vdW-DF2": {"copies_by_their_bonds": {"C to 1 Al": 5}}, "search": "The learned potential PET-MAD began 32 scans, tried tops in 80 further arrangements of the spectators, and refined the lowest. DFT tried 3 of its lowest paths, and a lower one may exist. Moves between sites, of the spectators too, are taken to be faster than the step.", "known_errors": ["Against 15 barriers of small molecules on Ru, Rh, Ir and NiAl, derived from measurements (three are those of functionals that match molecular beams, one of them RPBE), the mean absolute error was 0.41 eV (46% of the mean size) in rev-vdW-DF2, 0.50 (55%) in r²SCAN+rVV10, 0.35 (39%) in optB88-vdW and 0.16 (18%) in RPBE. On average rev-vdW-DF2 put the 7 from the gas 0.56 eV (77%) too low, the 5 splittings on the surface 0.29 eV (31%) too low and the 3 recombinations 0.28 eV (22%) too high. In rev-vdW-DF2, 29 differences between them of over 0.2 eV (0.87 on average) were 58% off, and 86% had the right sign. So rev-vdW-DF2 missed our pass mark (0.2 eV and 25%, with differences under 50% off and 85% right in sign). RPBE met it. Trends between faces are barely tested. No measured case had a halogen, a precursor or a large ligand, or was on Mo or a silicide.", "In all 26 whole reactions that were checked against tabulated enthalpies (of metal halides, carbonyls and RuO₄), all four methods put the way from the gaseous precursor to the film too far uphill, by a mean 1.6 to 1.9 eV a molecule (47% to 57% of the mean size). Their spread doesn't show this error, and how it's shared among the steps is unknown.", "That check is of clean faces. Among spectators only two values were checked, water's binding among O on Ru and CO's barrier to burning among O on Rh (with 0.44 of a layer, against the measured 0.5), and the mean absolute error was 0.18 eV (20% of the mean size) in rev-vdW-DF2, 0.33 (37%) in r²SCAN+rVV10, 0.18 (21%) in optB88-vdW and 0.27 (30%) in RPBE. These are too few for a pass.", "A lower arrangement may exist. A fragment that is no step's reactant has seldom had such a start.", "Of 161 random states and tops on covered faces, a search twice as long from another seed found one lower by over 0.1 eV for 29 (18%), by 1.12 eV at most, and only a higher one for 25. It found one for 1 of the 2 that had none.", "In 14 random cases with no spin in the narrower cells, VASP's r²SCAN+rVV10 gave the saddles' heights over their two ends within 0.008 eV of this program's on average (1.0% of their mean size), and 0.04 eV at worst."], "outcome": "The top is a saddle that was converged on DFT's forces, with a negative curvature along its mode. DFT relaxations from its two sides gave the structures before and after it. Those could stop at 0.05 eV/Å, so either may be a shelf and no true minimum. The Cu–O distance is already 2.30 Å in the minimum before this saddle, which is past what counts as a bond. ", "top_above_the_reactants_eV": {"covered": {"rev-vdW-DF2": 0.51, "r²SCAN+rVV10": 0.59, "optB88-vdW": 0.51, "RPBE": 0.24, "range": "0.35 eV, 76% of their mean size (0.08 eV without RPBE)"}, "clean": {"rev-vdW-DF2": 0.43, "r²SCAN+rVV10": 0.55, "optB88-vdW": 0.45, "RPBE": 0.27}}, "top_above_the_free_molecule_eV": {"covered": {"rev-vdW-DF2": -4.12, "r²SCAN+rVV10": -4.14, "optB88-vdW": -4.58, "RPBE": -1.12, "range": "3.46 eV, 99% of their mean size (0.46 eV without RPBE)", "signs": "agree"}, "clean": {"rev-vdW-DF2": -4.19, "r²SCAN+rVV10": -4.18, "optB88-vdW": -4.51, "RPBE": -1.93}}, "rise_of_the_top_from_the_clean_face_eV": {"rev-vdW-DF2": 0.07, "r²SCAN+rVV10": 0.04, "optB88-vdW": -0.07, "RPBE": 0.81, "range": "0.88 eV, 356% of their mean size (0.14 eV without RPBE)", "signs": "differ"}, "entrance": "PET-MAD pressed the molecule through the layer onto the slab and lifted it off in several ways, and DFT relaxed only the highest point of the lowest one or two, with the height of its centre held and springs that keep its bonds from stretching far, which can raise it. A point whose layer then moved by over 0.8 Å is passed over, so the easiest way in may be lower. It lay 4.9 Å from the slab, and at -0.23 eV against the free molecule in rev-vdW-DF2. So no clear barrier over the gas was seen, but the potential may hide one further in. The layer moved by up to 0.6 Å in that relaxation, so a point further in may lie higher.", "rates": {"about": "By transition-state theory, at kT/h over the highest in free energy of the top and the two sides, with no tunnelling, diffusion or count of equivalent paths. Where two fragments meet, a constant is per site, and is to be multiplied by both coverages. The adsorbate's atoms vibrate harmonically on a rigid slab, with imaginary modes and those under 50 cm⁻¹ raised to that, which understates the entropy of what is loosely bound. They leave out the layer's own vibrations and the entropy of its arrangements. The products apart have no energy here, so no rise to them is counted.", "°C": [200, 300, 400], "forward": {"rev-vdW-DF2_zero_point_change_to_the_top_eV": 0.0, "rev-vdW-DF2_prefactor_over_the_top_at_300_°C_per_s": "2.8e+12", "log10_rate_constant_per_s": {"rev-vdW-DF2": [6.9, 7.9, 8.6], "r²SCAN+rVV10": [6.0, 7.2, 8.0], "optB88-vdW": [6.9, 7.9, 8.6], "RPBE": [9.9, 10.3, 10.6], "range": [3.9, 3.1, 2.6], "range_without_RPBE": [0.9, 0.7, 0.6]}}, "from_the_gas": {"about": "Of an ideal gas that is trapped at every collision, and then either leaves or takes this step, on 15 sites a nm². It assumes a free way to where the path begins, which may be a ready hole in the layer, so the real chance may be orders of magnitude lower.", "collisions_per_site_and_s_at_10_Pa": [5000.0, 4500.0, 4200.0], "log10_chance_per_collision_if_the_way_in_is_free": {"rev-vdW-DF2": [0.0, 0.0, 0.0], "r²SCAN+rVV10": [0.0, 0.0, 0.0], "optB88-vdW": [0.0, 0.0, 0.0], "RPBE": [0.0, 0.0, -0.2], "range": [0.0, 0.0, 0.2], "range_without_RPBE": [0.0, 0.0, 0.0]}}}, "in_rev-vdW-DF2": {"apart": {"Cu(acac)2*": "Cu to 4 Al and 1 Cu; O to 1 Al (×3); C to 1 Al; O to 2 Al"}, "along_the_path": {"before": {"eV_against_the_top_on_the_structures_mesh": -0.3, "parting_Cu1–O29_Å": 2.3, "bonded": "Cu to 3 Al and 1 Cu; C to 2 Al; O to 2 Al; C to 1 Al; O to 1 Al (×2)"}, "top": {"eV_against_the_top_on_the_structures_mesh": 0.0, "parting_Cu1–O29_Å": 3.31, "bonded": "Cu to 2 Al and 1 Cu; C to 1 Al (×2); O to 1 Al (×3)"}, "after": {"eV_against_the_top_on_the_structures_mesh": -0.12, "parting_Cu1–O29_Å": 3.97, "bonded": "Cu to 4 Al and 2 Cu; C to 1 Al (×2); O to 1 Al (×3)"}}, "at_the_top": {"bonds_to_the_slab_Å": {"Cu1–Al(s)": [2.31, 2.48], "Cu1–Cu(s)": [2.52], "C6–Al(s)": [2.12], "O7–Al(s)": [1.76], "C8–Al(s)": [2.09], "O21–Al(s)": [1.8], "O29–Al(s)": [1.83]}, "own_bonds_Å": {"C2–C6": 1.52, "Cu1–O7": 2.13, "C6–O7": 1.46, "C6–C8": 1.55, "C8–C10": 1.46, "C10–C11": 1.5, "Cu1–O15": 2.05, "C10–O15": 1.26, "C16–C20": 1.5, "C20–O21": 1.29, "C20–C22": 1.39, "C22–C24": 1.41, "C24–C25": 1.5, "C24–O29": 1.28}, "bader_charge_e": -3.27, "bader_charges_e": {"Cu1": -0.1, "C2": 0.03, "C6": -0.1, "O7": -1.31, "C8": -0.52, "C10": 0.83, "C11": -0.0, "O15": -1.12, "C16": 0.01, "C20": 0.73, "O21": -1.39, "C22": -0.03, "C24": 0.78, "C25": 0.01, "O29": -1.35}, "work_function_eV": {"the_layer_alone": 4.24, "with_it": 3.62}, "wavenumbers_cm-1": "31 55 65 73 85 103 109 118 122 133 138 154 158 159 172 175 185 187 203 214 232 270 284 302 327 368 424 438 462 499 515 526 559 612 617 629 692 777 799 839 907 922 930 947 967 992 1000 1008 1010 1013 1026 1062 1086 1167 1192 1258 1294 1332 1338 1341 1342 1373 1404 1409 1410 1417 1420 1424 1432 1436 1500 1527 1532 2897 2936 2936 2937 2951 2972 2985 2992 2998 3003 3043 3046 3049 3101", "to_the_nearest_spectators_Å": ["H4–H(l) 2.33", "H27–H(l) 2.39", "H17–H(l) 2.62"], "structure_Å": "Cu1 0.00 0.00 0.68; C2 -2.33 -2.68 2.78; H3 -2.14 -3.66 3.25; H4 -3.40 -2.62 2.53; H5 -2.10 -1.88 3.51; C6 -1.48 -2.51 1.52; O7 -1.75 -1.16 1.02; C8 0.04 -2.60 1.82; H9 0.29 -3.64 2.10; C10 0.58 -1.65 2.80; C11 1.26 -2.16 4.04; H12 0.50 -2.59 4.71; H13 1.79 -1.36 4.55; H14 1.95 -2.98 3.78; O15 0.50 -0.41 2.62; C16 5.03 -1.51 3.24; H17 5.85 -1.69 2.53; H18 4.52 -2.48 3.37; H19 5.45 -1.18 4.20; C20 4.08 -0.52 2.65; O21 3.55 -0.84 1.51; C22 3.74 0.66 3.32; H23 4.09 0.76 4.34; C24 2.89 1.68 2.84; C25 2.27 2.64 3.81; H26 1.20 2.41 3.87; H27 2.36 3.68 3.44; H28 2.71 2.57 4.81; O29 2.57 1.87 1.61; Cu(s) 1.58 -0.03 -1.29; Al(s) -0.07 1.93 -0.60; Al(s) 0.86 -2.21 -0.06; Al(s) -1.92 -3.84 -0.07; Al(s) -2.76 -0.77 -0.37; Al(s) 3.50 -1.38 -0.20; Al(s) 3.02 1.77 -0.16; H(l) -5.66 -3.10 2.81; H(l) 2.44 5.82 2.40; H(l) 6.92 0.70 2.36"}}, "notes": ["On the clean face, the Cu–O distance is already 2.24 Å in the minimum before the saddle, which is past what counts as a bond. ", "The two faces' tops are bound in unlike ways, so their difference includes a change of path."], "doubts": ["Some of these results are doubtful; see the notes after them."], "notes_on_the_results": {"doubts": ["Cu(acac)2*, with the layer, moves an atom of the slab by about 0.87 Å, so it doesn't simply lie on the face as that was cut.", "On PET-MAD 12 of 56 starts of Cu(acac)2* broke up, so it may split where it reaches the slab, as most of those starts put it in a ready hole in the layer. Its state is only the lowest that stayed whole.", "Cu(acac)2* on the clean face moves an atom of the slab by 0.89 Å, so it doesn't simply lie on the face as that was cut.", "On PET-MAD 29 of 64 starts of Cu(acac)2* on the clean face broke up, so it may split as it lands. Its state is only the lowest that stayed whole.", "On a rigid slab the saddle has no imaginary mode, so its lowest one is left out of the rates.", "The top, with the layer, moves an atom of the slab by about 0.83 Å, so it doesn't simply lie on the face as that was cut.", "The clean face's top moves an atom of the slab by 0.88 Å, so it doesn't simply lie on the face as that was cut."]}, "run_times": ["a search for a fragment's layers with the learned potential PET-MAD (250 atoms): 13,438 s on 16 vCPUs (AMD EPYC).", "anneals by molecular dynamics, and relaxations with a learned potential, and not DFT (145 atoms): 63 s on one shared H100.", "relaxations with a learned potential, and not DFT (145 atoms): 2 s on one shared H100.", "rev-vdW-DF2 relaxation of a slab in our DFT code, 5 runs (145 atoms): 210 to 341 s each on 16 vCPUs (AMD EPYC, Intel Xeon).", "rev-vdW-DF2 single point on a slab in our DFT code, with a search for lower electronic states, 3 runs (145 to 174 atoms): 80 to 715 s each on 16 vCPUs (AMD EPYC, Intel Xeon).", "a search for a fragment's poses with the learned potential PET-MAD (139 atoms): 1,261 s on 16 vCPUs (AMD EPYC).", "a search for a step's saddles with the learned potential PET-MAD, 2 runs (139 to 174 atoms): 2,091 to 3,335 s each on 16 vCPUs (AMD EPYC, Intel Xeon).", "a search for a fragment's poses among spectators with the learned potential PET-MAD (174 atoms): 2,474 s on 16 vCPUs (Intel Xeon).", "rev-vdW-DF2 search for a saddle and its ends in our DFT code, with the learned potential PET-MAD choosing the steps, 4 runs (174 atoms): 399 to 4,661 s each on 16 vCPUs (AMD EPYC, Intel Xeon).", "r²SCAN+rVV10 single point on a slab in our DFT code, with a search for lower electronic states, 2 runs (145 to 174 atoms): 206 to 232 s each on 16 vCPUs (AMD EPYC).", "optB88-vdW single point on a slab in our DFT code, with a search for lower electronic states, 2 runs (145 to 174 atoms): 85 to 91 s each on 16 vCPUs (AMD EPYC, Intel Xeon).", "RPBE single point on a slab in our DFT code, with a search for lower electronic states, 2 runs (145 to 174 atoms): 69 to 99 s each on 16 vCPUs (AMD EPYC).", "rev-vdW-DF2 force constants of an adsorbate by finite differences in our DFT code, 5 runs (174 atoms): 709 to 3,619 s each on 16 vCPUs (AMD EPYC, Intel Xeon)."]}